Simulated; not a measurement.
{"formula": "BiSbTe3", "space_group": "P2/m", "property": "band gap", "method": {"name": "HSE06, without phonons or spin–orbit coupling, but for the values that name the coupling", "program": "dft", "known_error": "In our tests on 56 compounds of Tl, Pb or Bi, HSE06 without spin–orbit coupling missed the measured gap by 0.5 eV on average, and was usually too wide."}, "notes": ["The change that spin–orbit coupling makes to the gap is from HSE06 made self-consistent with it.", "The gap with the coupling is the one to compare with measurement.", "In our tests on 16 gaps under 4 eV, HSE06 with the coupling was 0.2 eV narrower than measured on average, and it can be 1 eV narrower in an ionic crystal.", "The remaining notes are on the crystal's structure and ground state.", "The ground state's two gaps alone don't show whether spin–orbit coupling has inverted the bands."], "caution": "Some of these results are doubtful; see the notes after them.", "values": {"band_gap_eV": 0.63, "gap_type": "direct", "valence_top_at": "Γ", "conduction_bottom_at": "Γ", "least_direct_gap_eV": 0.63, "band_gap_with_spin_orbit_eV": 0.14, "gap_type_with_spin_orbit": "indirect", "least_direct_gap_with_spin_orbit_eV": 0.18}, "structure": {"cell": {"a": 7.521, "b": 4.338, "c": 10.715, "beta": 103.49}, "sites": [["Bi", "2m", 0.3964, 0, 0.1946], ["Sb", "2n", 0.1015, 0.5, 0.8087], ["Te", "1a", 0, 0, 0], ["Te", "1e", 0.5, 0.5, 0], ["Te", "2m", 0.207, 0, 0.6467], ["Te", "2n", 0.2762, 0.5, 0.3593]], "relaxed_in": "r²SCAN+rVV10", "starting_structure": "an ordered model of a disordered alloy, made by putting other elements into a structure from the Materials Project or the Crystallography Open Database and relaxing it with the learned potential PET-OMat"}, "ground_state": {"method": "r²SCAN+rVV10", "program": "dft", "energy_above_hull_meV_per_atom": 0, "band_gap_eV": 0.47, "band_gap_with_spin_orbit_eV": 0.1, "magnetic_order": "none"}, "notes_on_the_results": {"notes": ["In so narrow a gap the coupling may have inverted the bands, which this calculation doesn't check."]}, "run_times": {"this_property": ["HSE06 single point with band energies, 3 runs (10 atoms): from 24 s (12 k-points, bands at 8 k-points) to 36 s (50 k-points, bands at 8 k-points) on 16 vCPUs (AMD EPYC), summing to 91 s.", "HSE06+SOC single point with band energies, 5 runs (10 atoms, 30 k-points): from 4.6 min (bands at 2 k-points) to 6.0 min (bands at 13 k-points) on 16 vCPUs, summing to 28 min.", "Together these used 7.8 vCPU-hours."]}}